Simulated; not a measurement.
{"film": "amorphous MgAl₂O₄", "guest": "La", "method": "Plane-wave PAW DFT in our DFT code, at Γ, in fixed periodic cells with one added atom of the guest. Many starts were proposed by a learned potential, and r²SCAN found every structure here, with a cutoff of 330 eV, coarse grids and a held total spin. Energies are single points at those structures, with a free spin and the program's search for lower electronic states, in r²SCAN, r²SCAN+rVV10 and PBEsol at 570 eV, and in HSE06 and DD-PBE0 at 510 eV. (The cutoffs are smooth, and the program's warnings quote their upper ends, 10% higher.) Another method may prefer another site, spin or path than r²SCAN's. DD-PBE0 is PBE0 with 1/ε∞ of exact exchange, here 0.36. A full shell with a wide gap was tested for a magnetic state only in r²SCAN. There is no spin–orbit coupling, and no thermal or zero-point term. A cell's highest filled and lowest empty Kohn–Sham levels are given where they lie at the guest, shifted for its images, which can put them outside the gap.", "cells": "The film is modelled by 6 periodic cells, with no surface, which were chosen from 8 for a low energy and a wide gap. First the learned potential PET-MAD-S 1.6 quenched them from the melt at a median rate of about 60 K/ps, with springs to keep hot anions from pairing. r²SCAN, in an earlier build of our DFT code, then aged each by keeping whichever of over 100 local disturbances lowered it, and r²SCAN+rVV10 relaxed it to zero stress. This record uses 2 of them.", "check_against_measurements": "We found no measured energy of solution or charge level to check these against. Ten ions' bonds in silica, two silicate glasses and As₂Se₃ were a mean of 3.7% from those in X-ray absorption, and mostly too long, which missed our mark of 3%. The measured ions have compensating charges nearby, which these lack, and six are in a glass of another composition.", "known_errors": "Cells scatter by a median 0.14 eV, and in 10 trials another seed's first search moved the stablest energy by a mean of 0.15 eV (each about 6% of a typical one), and at worst by 0.65 eV. In cells four times as large, 9 energies at charge +1 moved by a mean of 0.02 eV (about 1%), 16 at +2 by 0.10 eV (2%), and 10 at higher charges by 0.25 eV (5%), and at worst by 0.53 eV. About a tenth of charged sites have a potential that is centred away from the guest, and can be further off. VASP's r²SCAN, at the same structures, differed from 21 energies of solution by a mean of 0.04 eV (1.5%). A search twice as hard found a site over 0.1 eV lower for 16 of 81 charges, and ended that much higher for 3. Real films have rarer and deeper sites, and other defects, than a few small cells do, and their density may differ.", "film_alone": {"atoms_in_a_cell": {"Al": 30, "Mg": 15, "O": 60}, "density_g_per_cm3": 3.11, "r²SCAN_permittivity_at_Γ_as_a_median_of_three_cells": {"static": 8.49, "optical": 2.79}, "gap_at_Γ_eV": {"r²SCAN": 4.29, "r²SCAN+rVV10": 4.22, "PBEsol": 3.54, "HSE06": 5.33, "DD-PBE0": 7.17}}, "definitions": "An energy of solution is that of moving one atom from its own crystal (fcc La, relaxed in each semilocal method on a dense mesh), or from the vacuum, to the lowest site found in a cell. Any electrons go to or from the middle of that method's gap. A real contact sets another Fermi level, and each eV higher adds the charge × 1 eV, so a negative energy needn't mean that the metal dissolves. A charge is the whole cell's, and needn't be the guest's oxidation state. Its images are corrected by Kumagai and Oba's scheme. Charges from 0 to +3 were tried. A learned potential relaxed over 100 starts in a cell, in its voids and its bonds, and at each charge r²SCAN relaxed the lowest few and some others. In cell 1 r²SCAN also started from low sites found there for Y. In cell 2 r²SCAN also started from low sites found there for Y. The guest replaces no atom, so a slow reaction with the film could end lower. A charge has values only if r²SCAN leaves no loose electron, hole or spin in the film in at least half of the cells, though the film's own bonds may take up or give a pair of electrons. A level under 0 or over the gap lies in a band. Two of the film's atoms count as bonded up to 0.33 Å over their covalent radii's sum, unless both are Si, Ge, B or P and they share two or more N, O or C neighbours. A bond is listed as broken or made only if their distance also changes by over 0.5 Å, and a metal's contacts with metals, Si or Ge aren't listed.", "stablest_charge_at_mid-gap": {"r²SCAN": "+3", "r²SCAN+rVV10": "+3", "PBEsol": "+3", "HSE06": "+3", "DD-PBE0": "+3"}, "its_mean_energy_of_solution_eV": {"from_its_crystal": {"r²SCAN": -3.24, "r²SCAN+rVV10": -3.59, "PBEsol": -3.43}, "from_the_free_atom": {"r²SCAN": -7.17, "r²SCAN+rVV10": -7.81, "PBEsol": -8.17, "HSE06": -7.88, "DD-PBE0": -8.57}}, "references'_moments_μB": {"the_free_atom": {"r²SCAN": 3.0, "r²SCAN+rVV10": 3.0, "PBEsol": 1.0, "HSE06": 1.0, "DD-PBE0": 1.0}}, "mean_charge_levels_over_the_valence_edge_eV": {"r²SCAN": {"+3/+1": 3.39}, "r²SCAN+rVV10": {"+3/+1": 3.36}, "PBEsol": {"+3/+1": 2.89}, "HSE06": {"+3/+1": 4.23}, "DD-PBE0": {"+3/+1": 5.39}}, "methods_agree_on": {"the_stablest_charge": true, "the_sign_from_its_crystal": true, "the_sign_from_the_free_atom": true}, "by_charge": {"+1": {"mean_from_its_crystal_eV": {"r²SCAN": -0.74, "r²SCAN+rVV10": -1.09, "PBEsol": -1.18}, "mean_from_the_free_atom_eV": {"r²SCAN": -4.67, "r²SCAN+rVV10": -5.31, "PBEsol": -5.93, "HSE06": -4.76, "DD-PBE0": -4.96}, "r²SCAN_lowest_sites": {"cell 1": {"from_its_crystal_eV": -0.3, "the_same_in_VASP_6.6.1_eV": -0.32, "charge_correction_in_that_eV": 0.3, "film's_bonds_changed": {"broken": {"Al–O": 8, "Mg–O": 2}, "made": {"Al–O": 6, "Mg–O": 7}}, "neighbours_Å": "O 2.26, O 2.29, O 2.40, O 2.41, O 2.48, O 2.63, O 2.72", "cell's_moment_μB": 0, "atoms_within_3.6_Å_of_the_guest_xyz": "O 0.15 -0.37 -2.22; O 1.45 -0.71 1.63; O 0.68 -2.23 -0.54; O -1.60 -0.79 1.63; O -0.38 2.45 -0.03; O 2.04 1.42 -0.85; O -2.53 -0.47 -0.87; Mg 0.10 -1.71 2.68; Al 0.06 -2.27 -2.30; Al 1.08 2.93 -0.93; Al -1.81 -0.12 -2.72; Mg 1.77 0.73 -2.76; O -1.88 1.63 -2.32; Al -2.80 -1.81 0.73; Mg 2.38 -2.36 0.71; Al -1.88 2.71 -0.98; Al -1.91 0.31 2.98"}, "cell 2": {"from_its_crystal_eV": -1.17, "charge_correction_in_that_eV": 0.5, "film's_bonds_changed": {"broken": {"Al–O": 2, "Mg–O": 6}, "made": {"Al–O": 2, "Mg–O": 4}}, "neighbours_Å": "O 2.40, O 2.50, O 2.54, O 2.61, O 2.70, O 2.71, O 2.75, O 2.75, O 3.32", "cell's_moment_μB": 0, "lowest_empty_level": {"over_the_film's_valence_edge_eV": 3.77, "share_on_the_guest": 0.9}, "atoms_within_3.6_Å_of_the_guest_xyz": "O 1.24 2.05 0.02; O 2.33 -0.92 -0.03; O -0.07 -1.99 -1.58; O -1.28 0.51 -2.21; O -0.01 1.05 2.48; O 1.28 0.58 -2.31; O 0.42 -2.48 1.10; O -2.45 1.24 0.13; Al -1.46 -1.27 -2.53; Al 2.11 -2.06 1.28; Al 2.24 1.85 -1.59; O -2.44 -0.97 2.03; Al 0.19 -3.32 -0.43; O -2.76 -1.52 -1.27; Al -2.62 1.46 -1.61; Mg -3.39 -0.57 0.37; Mg 1.99 1.98 2.02; Al -1.56 0.18 3.12; Mg 1.47 -1.49 -2.82"}}}, "+3": {"mean_from_its_crystal_eV": {"r²SCAN": -3.24, "r²SCAN+rVV10": -3.59, "PBEsol": -3.43}, "mean_from_the_free_atom_eV": {"r²SCAN": -7.17, "r²SCAN+rVV10": -7.81, "PBEsol": -8.17, "HSE06": -7.88, "DD-PBE0": -8.57}, "r²SCAN_lowest_sites": {"cell 1": {"from_its_crystal_eV": -2.73, "the_same_in_VASP_6.6.1_eV": -2.73, "charge_correction_in_that_eV": 1.82, "film's_bonds_changed": {"broken": {"Al–O": 2, "Mg–O": 7}, "made": {"Al–O": 1, "Mg–O": 6}}, "neighbours_Å": "O 2.36, O 2.38, O 2.43, O 2.47, O 2.63, O 2.69, O 2.80, O 3.10", "guest's_Bader_charge_e": 2.2, "cell's_moment_μB": 0, "atoms_within_3.6_Å_of_the_guest_xyz": "O 2.06 1.08 -0.41; O -2.36 0.27 0.17; O -1.11 -1.88 1.06; O 0.78 -0.47 2.30; O -0.72 -1.86 -1.72; O -0.38 2.39 -1.17; O 0.72 2.32 1.39; Al 1.20 2.68 -0.37; O 0.90 -0.14 -2.96; Al -2.72 -1.38 0.65; Al 0.31 -2.28 2.14; Al 0.75 -1.89 -2.67; O 3.02 -1.37 0.68; Mg -0.88 -3.31 -0.38; Mg -2.02 1.88 -2.17; O 0.83 -3.35 0.75; Mg 2.37 1.07 -2.40; Al 0.34 0.79 3.49"}, "cell 2": {"from_its_crystal_eV": -3.75, "charge_correction_in_that_eV": 2.12, "film's_bonds_changed": {"broken": {"Al–O": 2, "Mg–O": 8}, "made": {"Al–O": 3, "Mg–O": 5}}, "neighbours_Å": "O 2.44, O 2.46, O 2.56, O 2.60, O 2.63, O 2.67, O 2.70, O 2.97, O 3.26", "guest's_Bader_charge_e": 2.22, "cell's_moment_μB": 0, "atoms_within_3.6_Å_of_the_guest_xyz": "O 2.26 -0.93 0.02; O 1.36 2.04 0.11; O -0.14 -2.05 -1.53; O 1.24 0.55 -2.22; O -2.30 1.26 0.15; O -1.33 0.48 -2.26; O 0.11 0.95 2.53; O 0.52 -2.68 1.17; Al -1.52 -1.29 -2.50; O -2.35 -1.04 2.01; Al 2.26 1.79 -1.52; Al 2.14 -2.08 1.32; Al -2.56 1.51 -1.58; Mg -3.34 -0.56 0.40; Al 0.26 -3.38 -0.42; O -2.83 -1.49 -1.27; Mg 2.08 1.84 2.04; Mg 1.40 -1.54 -2.79; Al -1.50 0.09 3.15"}}}}, "charges_with_no_value": {"0": "In r²SCAN an electron lies in the film, away from the guest, in most or all of the cells.", "+2": "In r²SCAN an electron lies in the film, away from the guest, in most or all of the cells."}, "doubts": ["Some of these results are doubtful; see the notes after them."], "notes_on_the_results": {"doubts": ["At charge +1 in cell 2, in r²SCAN, r²SCAN+rVV10, PBEsol, HSE06 and DD-PBE0, an electron lies in the film, away from the guest."]}, "run_times": ["relaxations with a learned potential, and not DFT, 16 runs (106 atoms): 6 to 26 s each on one shared H100.", "relaxations at each charge, in r²SCAN at the searches' cutoff, in our DFT code, 2 runs (106 atoms): 62 to 67 s each on one H100.", "relaxations at each charge, in r²SCAN at the searches' cutoff, in our DFT code, 5 runs (106 atoms): 37 to 85 s each on 4 vCPUs (AMD EPYC, AMD EPYC 9755).", "single points in r²SCAN, then r²SCAN+rVV10, then PBEsol, with the search for lower states, in our DFT code, 6 runs (105 to 106 atoms): 49 to 187 s each on 8 vCPUs (AMD EPYC, AMD EPYC 9755, Intel Xeon).", "single points in HSE06, then DD-PBE0, with the search for lower states, in our DFT code, 2 runs (105 atoms): 14 to 19 s each on one H200.", "relaxations of the film with the guest taken out, in r²SCAN at the searches' cutoff, in our DFT code, 3 runs (105 atoms): 149 to 325 s each on 4 vCPUs (AMD EPYC 9755).", "single points in r²SCAN, with the search for lower states, in our DFT code, 3 runs (105 atoms): 45 to 79 s each on 8 vCPUs (AMD EPYC, AMD EPYC 9755).", "single points in HSE06, then DD-PBE0, with the search for lower states, in our DFT code, 4 runs (106 atoms): 18 to 52 s each on one H100.", "the free atom in r²SCAN, in our DFT code (1 atoms): 119 s on 8 vCPUs (AMD EPYC).", "the free atom in r²SCAN+rVV10, in our DFT code (1 atoms): 150 s on 8 vCPUs (AMD EPYC).", "the free atom in PBEsol, in our DFT code (1 atoms): 238 s on 8 vCPUs (AMD EPYC).", "the free atom in HSE06, in our DFT code (1 atoms): 66 s on 8 vCPUs (AMD EPYC).", "the free atom in DD-PBE0, in our DFT code (1 atoms): 129 s on 8 vCPUs (AMD EPYC).", "the guest's own crystal, relaxed in r²SCAN, in our DFT code (1 atoms): 37 s on 8 vCPUs (AMD EPYC).", "the guest's own crystal, relaxed in r²SCAN+rVV10, in our DFT code (1 atoms): 22 s on 8 vCPUs (AMD EPYC).", "the guest's own crystal, relaxed in PBEsol, in our DFT code (1 atoms): 11 s on 8 vCPUs (AMD EPYC)."]}